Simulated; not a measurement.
{"formula": "Sc6Co2Ir", "space_group": "Immm", "property": "a calculation that gave no result", "of": {"calculation": "a calculation of field gradients", "settings": {"element": "Ir", "spin_orbit": false}}, "method": {"name": "a calculation of field gradients, for the crystal as relaxed in r²SCAN", "program": "dft"}, "notes": ["The remaining notes are on the crystal's structure and ground state.", "r²SCAN puts the magnetic metals Cr, Fe and Co too low in energy beside many of their compounds, so one that has been made can seem unstable, most of all where that element is among its competing phases.", "r²SCAN can give a metal moments that are too large, or that the real one lacks, and can choose the wrong order."], "structure": {"cell": {"a": 8.632, "b": 8.846, "c": 8.808}, "sites": [["Sc", "8l", 0, 0.1966, 0.1724], ["Sc", "8m", 0.3087, 0, 0.2567], ["Sc", "8n", 0.3205, 0.262, 0], ["Co", "4e", 0.1523, 0, 0], ["Co", "4i", 0, 0, 0.3802], ["Ir", "2b", 0, 0.5, 0.5], ["Ir", "2d", 0.5, 0, 0.5]], "relaxed_in": "r²SCAN", "starting_structure": "a calculated one from the Alexandria database"}, "ground_state": {"method": "r²SCAN", "program": "dft", "energy_above_hull_meV_per_atom": 56, "magnetic_order": "antiferromagnetic"}, "notes_on_the_results": {"notes": ["The electrons settled in another state when they were calculated again."]}, "run_times": {"this_calculation": ["r²SCAN single point with electric field gradients, 4 runs (36 atoms, spin-polarised, 800 eV cutoff): from 4.7 min (96 k-points) to 23 min (150 k-points) on 16 vCPUs, summing to 54 min."]}}